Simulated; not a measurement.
{"material": "amorphous Sb₈As₆Te₈₆", "nominal_atomic_percent": {"As": 6.0, "Sb": 8.0, "Te": 86.0}, "how_its_cells_were_made": "A learned potential (a NEP) cooled 6 melts of about 100 atoms (starting temperature 1200 K) at 0.7 to 2.1 K/ps, under 0.3 GPa, and another, PET-MAD, annealed them. VASP, in r²SCAN+rVV10 without spin, then relaxed each glass's atoms and volume at 0 K. The melts were cooled under a load, which was chosen to bring six trial glasses near their measured densities. So fast a quench leaves more disorder than a real glass has, and the composition may really crystallise or unmix.", "cell": "Number 6 of 6. One cell's values scatter about the glass's.", "atoms_in_the_cell": {"As": 6, "Sb": 8, "Te": 86}, "structure": {"method": "A learned potential's quench, last relaxed in r²SCAN+rVV10 by our DFT code.", "cubic_cell_side_angstrom": 15.316, "positions_angstrom": {"As": [[11.89, 6.41, 11.63], [14.82, 3.9, 8.46], [7.29, 14.9, 8.11], [5.08, 11.27, 0.95], [12.08, 4.5, 6.06], [4.37, 14.82, 10.53]], "Sb": [[5.82, 3.33, 14.94], [0.19, 0.4, 1.26], [4.31, 0.23, 1.81], [0.39, 9.74, 4.98], [12.95, 1.45, 3.78], [13.9, 12.87, 8.09], [4.41, 8.7, 4.54], [12.92, 15.24, 11.97]], "Te": [[4.92, 11.68, 7.09], [14.08, 12.63, 4.91], [14.86, 3.02, 13.51], [2.73, 12.83, 14.1], [3.85, 7.05, 8.63], [10.33, 6.54, 6.05], [9.03, 2.88, 14.46], [14.9, 3.61, 5.74], [1.61, 13.16, 7.82], [6.96, 15.2, 5.04], [9.03, 8.01, 9.06], [10.64, 11.81, 11.28], [0.45, 0.4, 13.64], [10.39, 11.03, 13.94], [12.45, 14.79, 14.82], [2.06, 2.48, 1.87], [12.73, 2.41, 1.09], [4.32, 6.33, 2.83], [6.14, 2.4, 2.27], [10.17, 14.55, 11.43], [6.51, 13.55, 1.25], [4.86, 7.93, 13.4], [12.02, 9.59, 8.14], [9.64, 0.68, 7.61], [6.16, 1.94, 7.8], [3.57, 4.27, 8.62], [5.42, 0.62, 13.91], [15.15, 6.51, 14.13], [9.64, 14.83, 14.74], [9.76, 8.02, 11.72], [6.73, 10.36, 14.44], [3.74, 4.04, 5.85], [12.85, 4.95, 2.39], [7.21, 10.8, 10.59], [7.9, 5.39, 5.11], [3.63, 0.65, 8.28], [0.18, 1.54, 9.42], [4.24, 14.84, 4.62], [9.25, 2.96, 11.47], [14.23, 12.22, 11.02], [0.66, 14.56, 4.28], [2.87, 3.82, 14.75], [3.01, 8.68, 15.3], [0.47, 7.89, 10.98], [15.31, 5.88, 1.59], [10.65, 2.89, 4.58], [13.27, 7.48, 6.88], [3.55, 1.48, 12.06], [9.99, 8.64, 2.01], [1.29, 10.15, 7.83], [7.3, 12.47, 3.99], [3.8, 5.47, 12.25], [7.62, 11.15, 6.61], [9.28, 0.38, 2.12], [1.88, 1.98, 5.55], [12.95, 10.19, 14.33], [13.21, 0.29, 8.49], [14.35, 8.88, 2.13], [1.53, 13.16, 10.61], [8.9, 3.28, 8.46], [12.21, 2.69, 12.17], [1.08, 7.18, 7.8], [4.72, 10.28, 9.49], [2.62, 10.68, 3.52], [7.55, 8.31, 5.86], [11.14, 11.0, 5.84], [6.44, 6.42, 1.03], [6.63, 12.6, 12.62], [9.21, 5.65, 14.55], [0.05, 5.1, 11.33], [10.57, 11.43, 2.29], [12.11, 3.83, 8.64], [1.43, 10.42, 13.84], [12.09, 8.04, 3.74], [6.8, 6.14, 9.13], [10.85, 12.98, 7.82], [6.49, 4.81, 11.62], [13.24, 11.6, 1.53], [1.8, 13.39, 1.43], [13.1, 8.74, 11.22], [1.64, 7.09, 5.04], [6.48, 9.8, 2.72], [6.99, 15.27, 10.81], [8.81, 5.45, 2.31], [11.33, 14.42, 3.54], [12.14, 6.11, 14.27]]}}, "density": {"method": "The volume that VASP's r²SCAN+rVV10 gave after the learned potential's quench.", "known_error": "It was about 4% under the measured density in 32 chalcogenide glasses and films.", "g_per_cm3": 5.73}, "thermal_conductivity": {"method": "Calculated by the harmonic theory of Allen and Feldman, in r²SCAN+rVV10 without spin, by our plane-wave PAW DFT code. That relaxed the cell's atoms again at its volume, to 0.003 eV/Å, and found its force constants by perturbation theory, at 300 eV and Γ. They were interpolated to 4×4×4 wavevectors. The long-ranged forces of the Born charges are left out in this cell, where the filled and empty levels at that k-point, which may be a defect's, lie within 0.5 eV, and the levels there are smeared by 0.05 eV. A mode's diffusivity sums its couplings to the others by the heat flux, and we gave that sum's delta function a Gaussian's standard deviation of 0.25 meV, which is four spacings of the lower half of the modes. The modes have Bose–Einstein statistics, and the structure is frozen at every temperature. Anharmonicity, the long free paths of sound waves, any electrons' heat and a film's interfaces are left out.", "known_error": "It usually reads low, and it failed its check on changes. For about 35 chalcogenide glasses and films at room temperature, it gave a median of about 0.75 of the measured value, and 0.6 to 1.15 for eight in ten. Most bulk selenides read about 0.7, as did Ge₂Sb₂Te₅, the best-measured film, while one laboratory's films and two Te-rich glasses mostly read high. It followed the changes among bulk Ge–Ga–Se glasses, but among like tellurides it did worse than assuming none. Other temperatures are unchecked, and many such glasses soften or crystallise below 600 K.", "at_300_k_w_per_m_k": 0.143, "along_x_y_and_z_at_300_k_w_per_m_k": [0.139, 0.141, 0.148], "by_temperature_w_per_m_k": {"100 K": 0.135, "150 K": 0.14, "200 K": 0.141, "250 K": 0.142, "300 K": 0.143, "400 K": 0.143, "500 K": 0.143, "600 K": 0.143}}, "notes_on_the_results": {"remarks": ["1 of the 6 melts showed Bragg peaks at first, and ended amorphous only when cooled again, faster."]}, "run_times": ["r²SCAN+rVV10 relaxation, perturbation theory and Allen–Feldman sums in our DFT code (100 atoms): 4,020 s on 16 vCPUs (AMD EPYC)."]}